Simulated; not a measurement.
{"formula": "Ba2MgZrSe5", "space_group": "Cmc2_1", "property": "lattice thermal conductivity", "of": {"temperature_K": 600}, "method": {"name": "the phonons' Boltzmann equation with three-phonon, four-phonon and isotope scattering, and wave-like tunnelling between branches, on forces from r²SCAN+rVV10", "program": "The DFT code, phono3py 4.13 and FourPhonon 1.3, with our own scripts for the force constants", "known_error": "In our tests near 300 K, some in PBEsol, crystals that were too anharmonic for this method or had imaginary modes came out at 0.3 to 4 times the measured value."}, "notes": ["The crystal is taken as perfectly ordered, and any mixing of its elements on one kind of site, as in a solid solution, would usually lower the conductivity, and greatly if their masses differ widely.", "An element's sites are numbered in the order in which the structure lists them.", "Wavevectors q are in the reciprocal axes of the conventional cell."], "caution": "Some of these results are doubtful; see the notes after them.", "values": {"conductivity_W_per_m_K": null}, "structure": {"cell": {"a": 4.189, "b": 18.417, "c": 13.256}, "sites": [["Ba", "4a", 0, 0.1082, 0], ["Ba", "4a", 0, 0.1295, 0.3767], ["Mg", "4a", 0, 0.4437, 0.2363], ["Zr", "4a", 0, 0.2114, 0.6672], ["Se", "4a", 0, 0.0637, 0.6296], ["Se", "4a", 0, 0.2833, 0.0335], ["Se", "4a", 0, 0.3057, 0.3058], ["Se", "4a", 0, 0.3524, 0.6836], ["Se", "4a", 0, 0.4978, 0.9049]], "relaxed_in": "r²SCAN+rVV10", "starting_structure": "a calculated one from the Alexandria database"}, "ground_state": {"method": "r²SCAN+rVV10", "program": "dft", "energy_above_hull_meV_per_atom": 38, "magnetic_order": "none"}, "notes_on_the_results": {"notes": ["The conductivity isn't settled, since at 600 K the calculated widths of its phonons are on average 9.8% of their frequencies, and we trust this perturbation theory only up to 8%. The fitted force constants give no imaginary phonon.", "The solution itself came to 0.64 W/(m K), as a mean over directions. That and the figures below may be far off, and count as no values. In our tests, crystals that were too anharmonic mostly came out at 0.4 to 0.9 times their measured conductivities, but CuI at 4 times. The force constants were fitted to the forces in 78 randomly displaced supercells, with Born charges found by perturbation theory with r²SCAN.", "By direction, the solution came to 0.98 W/(m K) along a, 0.50 along b and 0.45 along c.", "The heat capacity is 1.44 MJ/(m³ K). In displacements as large as classical thermal motion's, the cubic forces are 29% of the harmonic ones. The strongest bonds set that figure, which says little of a loosely held atom. Over all the modes, most of which carry little heat, the phonons' widths are on average 9.8% of their frequencies. Four-phonon collisions make 16% of the scattering of those that carry the heat.", "Half of the heat is carried by phonons below 31 cm⁻¹, and nine tenths below 90, in a spectrum that reaches 359 and whose widest gap runs from 257 to 304. Half is carried by free paths of over 8.5 nm, in modes that hold 0.67% of the heat capacity. Half is carried by phonons that are faster than 1.9 km/s, and half by those that live longer than 4.3 ps. These medians follow whichever modes still carry the heat, so more scattering can raise them. Those figures are of the mean over directions. In the worst one, half of the heat is carried by modes that hold 0.16% of the heat capacity, and the carriers' velocities have a median component that way of 1.7 km/s, and their lifetimes a median of 6.4 ps. In the best, those are 1.0%, 1.4 km/s and 2.8 ps.", "By frequency, in steps of 20 cm⁻¹ from zero, the shares of the heat are 30, 30, 15, 12, 5, 3 and 1%, with 5% above 140. By branch, counted from the lowest at each wavevector, the first 6 carry 22, 19, 20, 4, 5 and 2%, and the other 48 together 27%.", "These are the 8 modes with the largest shares of the heat on this mesh of 390 wavevectors, each with its number of equivalent wavevectors, its frequency, speed and lifetime, and their joint share: branch 3 at q = (0, 0, 1/5), ×2, 17 cm⁻¹, 3.4 km/s, 18 ps, 3.5%; branch 2 at q = (1/13, 0, 0), ×2, 15 cm⁻¹, 2.4 km/s, 23 ps, 2.8%; branch 3 at q = (0, 1/3, 0), ×2, 20 cm⁻¹, 3.1 km/s, 13 ps, 2.7%; branch 1 at q = (0, 0, 1/5), ×2, 11 cm⁻¹, 2.1 km/s, 36 ps, 2.6%; branch 2 at q = (1/13, 0, 1/5), ×4, 18 cm⁻¹, 2.1 km/s, 15 ps, 2.5%; branch 1 at q = (1/13, 1/3, 1/5), ×8, 19 cm⁻¹, 2.0 km/s, 9.4 ps, 2.4%; branch 3 at q = (0, 1/3, 1/5), ×4, 28 cm⁻¹, 3.1 km/s, 6.8 ps, 2.2%; branch 3 at q = (1/13, 0, 1/5), ×4, 31 cm⁻¹, 3.8 km/s, 4.3 ps, 2.2%. The modes nearest Γ also stand for the longer waves that the mesh misses, so their shares, and those of the lowest frequencies, depend on the mesh. The four-phonon rates are sampled at random, so the lifetime and share of a mode that is scattered mostly that way can be far off.", "It would be 14% higher without four-phonon scattering, the same with one isotope of each element, and 2% lower by relaxation times, which treat every collision as resisting the flow. Tunnelling between modes gives 39% of it, or 0.25 W/(m K), which is left out of the shares of the heat above. Our own correction for the longest sound waves, which phono3py's mesh samples poorly, gives 9% of the conductivity. In grains of 100 nm, whose walls scatter every phonon, it is 0.59 W/(m K), or 92% as much. That includes 0.25 W/(m K) of tunnelling, which was calculated again with the walls' scattering added to the modes' widths. Of the heat in those grains, tunnelling aside, half is carried below 36 cm⁻¹ and nine tenths below 98, and the lowest three branches carry 56%. With tunnelling, the conductivity within such a grain is 0.91 W/(m K) along a, 0.46 along b and 0.39 along c. Tunnelling isn't calculated again for the mean values without four-phonon scattering and with one isotope of each element, but is held at 0.25 W/(m K).", "By the fitted force constants, the lowest optical mode at Γ is 36 cm⁻¹, moving the atoms mostly along a, with 79% of its kinetic energy on Zr and 16% on Se; and the lowest mode of the waves that double the cell, at q = (0, 0, 1/2), is 26 cm⁻¹, moving the atoms mostly along b, with 48% of its kinetic energy on Se (11% on Se2 and 10% on Se4), 37% on Ba (20% on Ba1 and 17% on Ba2) and 12% on Zr. Under 40 cm⁻¹ the fit can be off by tens of cm⁻¹, and can hide a weak instability. A mode can be low because its atoms are heavy, so these shares needn't show which atom is held most loosely.", "At 600 K its phonons are strongly damped. Heat then also shifts their frequencies, which is left out, and can change the value by a third or more.", "A separate calculation of its harmonic spectrum, by frozen waves, found no imaginary mode at its own wavevectors.", "The remaining notes are on the crystal's structure and ground state.", "At its size, the gap in r²SCAN+rVV10 is typically 20 to 40% too narrow, by our tests, and can be under half the real one."]}, "run_times": {"this_property": ["Drawing of randomly displaced supercells: 1 s on 4 vCPUs (AMD EPYC).", "r²SCAN+rVV10 single point, 82 runs: from 11 s (54 atoms, 8 k-points) to 2.6 min (90 atoms, 2×2×2 k-mesh) on 16 vCPUs, summing to 51 min.", "r²SCAN DFPT permittivity and Born charges with their ground state (18 atoms, 81 k-points, further k-points of its own for the field's response): 3.3 min on 16 vCPUs (Intel Xeon).", "phono3py and FourPhonon, phonon Boltzmann transport with three-phonon scattering and randomly sampled four-phonon processes, after a fit of force constants to given forces (18 atoms, 390 three-phonon q-points): 4.9 min on 16 vCPUs (Intel Xeon).", "Together these used 16 vCPU-hours."]}}